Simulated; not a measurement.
{"formula": "Mg4N2S", "space_group": "Cmcm", "property": "electric field gradients and quadrupole couplings", "method": {"name": "r²SCAN", "program": "dft", "known_error": "In our tests on 74 crystals, 83 quadrupole couplings of various elements lay typically 10% from the measured ones, and within 25% four times in five, though small ones can be far off."}, "notes": ["The gradients are for atoms at rest. Vzz is the tensor's principal value of largest size. A coupling is the size of eQVzz/h, for the isotope's tabulated quadrupole moment Q (Stone, IAEA, INDC(NDS)-0833, 2021). A site's number counts its element's sites in the structure's order.", "The remaining notes are on the crystal's structure and ground state.", "The gap in r²SCAN is typically 20 to 30% too narrow, by our tests."], "structure": {"cell": {"a": 3.268, "b": 10.773, "c": 10.532}, "sites": [["Mg", "4a", 0, 0, 0], ["Mg", "4c", 0, 0.4393, 0.25], ["Mg", "8f", 0, 0.2591, 0.5992], ["N", "8f", 0, 0.3661, 0.0694], ["S", "4c", 0, 0.1123, 0.25]], "relaxed_in": "r²SCAN", "starting_structure": "a calculated one from the Alexandria database"}, "values": {"sites": {"Mg1": {"Vzz_1e21_V_per_m2": 3.41, "asymmetry": 0.04, "isotope": "25Mg", "quadrupole_coupling_size_MHz": 16.4, "highest_NQR_line_MHz": 4.92}, "Mg2": {"Vzz_1e21_V_per_m2": -4.08, "asymmetry": 0.46, "isotope": "25Mg", "quadrupole_coupling_size_MHz": 19.6, "highest_NQR_line_MHz": 5.67}, "Mg3": {"Vzz_1e21_V_per_m2": 1.77, "asymmetry": 0.07, "isotope": "25Mg", "quadrupole_coupling_size_MHz": 8.53, "highest_NQR_line_MHz": 2.56}, "N": {"Vzz_1e21_V_per_m2": -1.22, "asymmetry": 0.68, "Vzz_axis": "along b", "isotope": "14N", "quadrupole_coupling_size_MHz": 0.603, "highest_NQR_line_MHz": 0.555}, "S": {"Vzz_1e21_V_per_m2": -3.5, "asymmetry": 0.05, "isotope": "33S", "quadrupole_coupling_size_MHz": 5.87, "highest_NQR_line_MHz": 2.93}}}, "ground_state": {"method": "r²SCAN", "program": "dft", "energy_above_hull_meV_per_atom": 103, "magnetic_order": "none"}, "notes_on_the_results": {"notes": ["By Löwdin's projections, N's p orbital along the axis of Vzz holds 1.72 electrons, and the two across it 1.67 each on average. These counts move charge from anions to cations, so they compare only between sites with like neighbours, and to about 0.03 electron. In our tests an imbalance of under 0.2 electron followed the gradient poorly."]}, "run_times": {"this_property": ["r²SCAN single point with electric field gradients (14 atoms, 216 k-points): 12 s on 4 vCPUs (AMD EPYC).", "r²SCAN single point (14 atoms, 216 k-points): 22 s on 4 vCPUs (AMD EPYC).", "Together these used 2.3 vCPU-minutes."]}}